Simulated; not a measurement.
{"formula": "TlPb2SbO6", "space_group": "C2/c", "property": "electric field gradients and quadrupole couplings", "method": {"name": "r²SCAN", "program": "dft", "known_error": "In our tests on 74 crystals, 83 quadrupole couplings of various elements lay typically 10% from the measured ones, and within 25% four times in five, though small ones can be far off."}, "notes": ["The gradients are for atoms at rest. Vzz is the tensor's principal value of largest size. A coupling is the size of eQVzz/h, for the isotope's tabulated quadrupole moment Q (Stone, IAEA, INDC(NDS)-0833, 2021). A site's number counts its element's sites in the structure's order.", "Spin–orbit coupling is left out, which can move the gradients at and beside Tl, Pb and Sb. In our tests it moved some heavy elements' by next to nothing, and Bi's in Bi₂Se₃ by over half.", "We haven't compared a gradient at Tl and Pb with measurement, so the known error doesn't cover it.", "The remaining notes are on the crystal's structure and ground state.", "The gap in r²SCAN is typically 20 to 30% too narrow, by our tests."], "caution": "Some of these results are doubtful; see the notes after them.", "values": {"sites": {"Tl": {"Vzz_1e21_V_per_m2": 10.8, "asymmetry": 0.59}, "Pb": {"Vzz_1e21_V_per_m2": -14.4, "asymmetry": 0.38}, "Sb": {"Vzz_1e21_V_per_m2": -6.05, "asymmetry": 0.8, "Vzz_axis": "towards a neighbouring O", "isotope": "121Sb", "quadrupole_coupling_size_MHz": 79.5, "highest_NQR_line_MHz": 21.7}, "O1": {"Vzz_1e21_V_per_m2": 9.53, "asymmetry": 0.29, "isotope": "17O", "quadrupole_coupling_size_MHz": 5.9, "highest_NQR_line_MHz": 1.74}, "O2": {"Vzz_1e21_V_per_m2": 9.76, "asymmetry": 0.35, "isotope": "17O", "quadrupole_coupling_size_MHz": 6.04, "highest_NQR_line_MHz": 1.77}, "O3": {"Vzz_1e21_V_per_m2": 10.0, "asymmetry": 0.53, "isotope": "17O", "quadrupole_coupling_size_MHz": 6.2, "highest_NQR_line_MHz": 1.77}}}, "structure": {"cell": {"a": 10.149, "b": 5.796, "c": 10.214, "beta": 107.19}, "sites": [["Tl", "4e", 0, 0.2535, 0.25], ["Pb", "8f", 0.1304, 0.228, 0.6232], ["Sb", "4c", 0.25, 0.25, 0], ["O", "8f", 0.0945, 0.192, 0.0801], ["O", "8f", 0.154, 0.0468, 0.8453], ["O", "8f", 0.1649, 0.4653, 0.3956]], "relaxed_in": "r²SCAN", "starting_structure": "a calculated one from the Open Quantum Materials Database"}, "ground_state": {"method": "r²SCAN", "program": "dft", "energy_above_hull_meV_per_atom": 58, "magnetic_order": "none"}, "notes_on_the_results": {"notes": ["By Löwdin's projections, Sb's p orbital along the axis of Vzz holds 0.60 electrons, and the two across it 0.60 each on average. These counts move charge from anions to cations, so they compare only between sites with like neighbours, and to about 0.03 electron. In our tests an imbalance of under 0.2 electron followed the gradient poorly.", "Where the asymmetry is near 1, Vzz's sign and axis say little."]}, "run_times": {"this_property": ["r²SCAN single point with electric field gradients (20 atoms, 147 k-points): 5 s on 16 vCPUs (AMD EPYC).", "r²SCAN single point (20 atoms, 147 k-points): 8 s on 16 vCPUs (AMD EPYC).", "Together these used 3.5 vCPU-minutes."]}}